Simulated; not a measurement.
{"fragment": "HCHO", "formula": "CH2O", "face": "Ti₅Si₃(0001)", "about": "Part of a network of reactions for the thermal atomic layer deposition of Ti5Si3 on itself. The slab was cut from the crystal at rev-vdW-DF2's lattice (a = 7.444, c = 5.105 Å), and is 7.7 Å thick, with its lowest 53% of atoms held and Si and Ti outermost. In rev-vdW-DF2 it had the lowest surface energy of 13 endings of 3 low-index faces that aren't polar, each in its smallest cell, at chemical potentials midway between those of the film's equilibria with its two neighbouring solids. It's a magnet in rev-vdW-DF2, with up to 0.3 μB on an atom, and the learned potentials that proposed its structures take no spin. In rev-vdW-DF2's tests of this slab with Cl, CO and an adatom, a finer k-mesh than the energies' moved an energy of adsorption by up to 0.005 eV (0.2%), and more held layers by 0.08 eV (3.8%), where the percentages are of those energies' mean size. The moments lie in the slab's held underside, and the calculated crystal has none. They vary by a few μB a cell with the method and the k-mesh, at little cost in energy. r²SCAN+rVV10 would make the clean slab a stronger magnet, and 10 meV an atom lower than without spin, but that state isn't used.", "method": "Plane-wave PAW DFT. rev-vdW-DF2 made the structures and vibrations, from starts that learned potentials proposed, and r²SCAN+rVV10, optB88-vdW and RPBE are single points on those structures. optB88-vdW is close kin to rev-vdW-DF2, so their agreement shows little, and RPBE has no dispersion, so it binds large fragments too weakly. A star marks what is adsorbed. Each fragment is alone in its cell on a clean face, where a film that grows is crowded and rough. Energies are electronic, with no zero-point energy unless they say so. The slab is Ti54Si36, with its lowest 48 atoms held, in a cell of 1.44 nm² by 22.5 Å, with a dipole correction. Its k-mesh is 2×2 shifted for structures and 3×3 shifted for energies, which are extrapolated from a Gaussian smearing of 0.2 eV. Each energy had a search for lower electronic states. rev-vdW-DF2's also tested for a magnet, and the other methods have spin only where it found one. Free molecules and solids were relaxed in rev-vdW-DF2 too, in cells and meshes of their own, and each method has one cutoff for them and the slab. Atoms count as bonded within 1.22 times the sum of their covalent radii plus 0.1 Å, and hollows of different stacking aren't told apart. Wavenumbers are with the slab held still, so by the reduced mass the stretch of a bond to one of its atoms is too low, by up to about half where that atom is much the lighter.", "search": "The learned potential PET-MAD relaxed 40 starts, which were made by docking it at random sites. It then tried 16 changes to the lowest. Another learned potential relaxed 96 more starts. DFT relaxed 5 of the proposed structures.", "known_errors": ["Against 9 binding energies of H, O and small molecules on Ru, Rh and Ir, derived from measurements, the mean absolute error was 0.33 eV (29% of the mean size) in rev-vdW-DF2, 0.49 (43%) in r²SCAN+rVV10, 0.33 (29%) in optB88-vdW and 0.29 (25%) in RPBE. In rev-vdW-DF2, all of them were too strong. RPBE's error is mostly that of NH₃ and two alkanes, which it binds too weakly or not at all. In rev-vdW-DF2, 7 differences between them of over 0.2 eV (0.61 on average) were 25% off, and 100% had the right sign. So rev-vdW-DF2 missed our pass mark (0.2 eV and 25%, with differences under 50% off and 85% right in sign). Trends between faces are barely tested. No measured case had a halogen, a precursor or a large ligand, or was on Mo or a compound.", "A random 75 early fragments were searched again, about three times as hard and from another seed. In rev-vdW-DF2 that found a state over 0.1 eV lower (3% of a mean formation energy) in 6 of them, by at most 0.8 eV. The larger ones among them had had about 50 to 65 starts on PET-MAD, where later ones have 112."], "adsorption_energy_eV": {"reaction": "HCHO(g) → HCHO*", "rev-vdW-DF2": -3.16, "r²SCAN+rVV10": -3.4, "optB88-vdW": -3.16, "RPBE": -2.25, "range": "1.15 eV, 38% of their mean size (0.24 eV without RPBE)", "signs": "agree"}, "formation_energy_eV": {"reaction": "CH4(g) + H2O(g) → HCHO* + 2 H2(g)", "rev-vdW-DF2": -0.83, "r²SCAN+rVV10": -0.79, "optB88-vdW": -0.89, "RPBE": 0.12, "range": "1.01 eV, 154% of their mean size (0.10 eV without RPBE)", "signs": "differ, but only by RPBE's"}, "desorption": {"about": "Whole, by detailed balance with an ideal gas, assuming that every collision sticks with no barrier, on 15 sites a nm². It may react sooner. The adsorbate's atoms vibrate harmonically on a rigid slab, with imaginary modes and those under 50 cm⁻¹ raised to that, which understates the entropy of what is loosely bound.", "°C": [200, 300, 400], "rev-vdW-DF2_zero_point_change_on_adsorbing_eV": 0.08, "free_energy_of_adsorption_at_10_Pa_eV": {"rev-vdW-DF2": [-1.85, -1.59, -1.33], "r²SCAN+rVV10": [-2.08, -1.82, -1.56], "optB88-vdW": [-1.84, -1.58, -1.32], "RPBE": [-0.94, -0.68, -0.42]}, "log10_rate_constant_per_s": {"rev-vdW-DF2": [-15.5, -9.8, -5.9], "r²SCAN+rVV10": [-18.0, -11.9, -7.6], "optB88-vdW": [-15.5, -9.8, -5.8], "RPBE": [-5.8, -1.8, 0.9], "range": [12.2, 10.1, 8.5], "range_without_RPBE": [2.5, 2.1, 1.8]}}, "in_rev-vdW-DF2": {"bonded": "C to 1 Ti; O to 3 Ti", "bonds_to_the_slab_Å": {"C1–Ti(s)": [2.14], "O4–Ti(s)": [2.04, 2.04, 2.14]}, "own_bonds_Å": {"C1–H2": 1.1, "C1–H3": 1.1, "C1–O4": 1.45}, "bader_charge_e": -1.08, "bader_charges_e": {"C1": 0.07, "H2": 0.02, "H3": 0.02, "O4": -1.2}, "work_function_eV": {"clean": 4.54, "with_it": 4.43}, "d_band_centre_of_the_bonded_atoms_when_clean_eV": 0.95, "moment_of_the_cell_μB": {"clean": 2.07, "with_it": 2.79}, "largest_move_of_a_slab_atom_Å": 0.24, "wavenumbers_cm-1": "159 251 328 369 446 530 776 1053 1133 1409 2975 3059", "poses_and_their_eV_above_it_on_the_structures_mesh": [["C to 1 Ti; O to 3 Ti", 0.0], ["C to 3 Ti; H to 1 Ti (×2); O to 1 Ti", 0.15], ["C to 1 Si and 2 Ti; H to 1 Ti; O to 3 Ti", 0.17]], "structure_Å": "C1 0.00 0.00 1.92; H2 0.91 0.02 2.53; H3 -0.92 0.02 2.53; O4 0.00 1.09 0.96; Ti(s) 0.00 -0.80 -0.06; Ti(s) -1.52 1.84 -0.17; Ti(s) 1.53 1.84 -0.17"}, "doubts": ["Some of these results are doubtful; see the notes after them."], "notes_on_the_results": {"doubts": ["It has no spin in r²SCAN+rVV10, which would make the slab a stronger magnet. Its energy includes rev-vdW-DF2's change with spin less the clean slab's, of -0.03 eV.", "It had the program's warning on its electronic state: unconfirmed state."]}, "run_times": ["a search for a fragment's poses with the learned potential PET-MAD (94 atoms): 196 s on 16 vCPUs (AMD EPYC).", "relaxations with a learned potential, and not DFT (94 atoms): 15 s on one shared H100.", "rev-vdW-DF2 relaxation of a slab, 6 runs (90 to 94 atoms): 360 to 1,605 s each on 16 vCPUs (AMD EPYC, Intel Xeon).", "rev-vdW-DF2 single point on a slab, with a search for lower electronic states, 5 runs (90 to 94 atoms): 161 to 2,087 s each on 16 vCPUs (AMD EPYC, Intel Xeon).", "r²SCAN+rVV10 single point on a slab, with a search for lower electronic states, 2 runs (90 to 94 atoms): 187 to 266 s each on 16 vCPUs (AMD EPYC).", "optB88-vdW single point on a slab, with a search for lower electronic states, 2 runs (90 to 94 atoms): 1,460 to 1,603 s each on 16 vCPUs (Intel Xeon).", "RPBE single point on a slab, with a search for lower electronic states, 2 runs (90 to 94 atoms): 799 to 868 s each on 16 vCPUs (AMD EPYC).", "rev-vdW-DF2 force constants of an adsorbate by finite differences in the DFT code (94 atoms): 709 s on 16 vCPUs (AMD EPYC)."]}